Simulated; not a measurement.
{"material": "amorphous SiO₂/largely crystalline HfO₂ with an oxide layer of 75% Ba and 25% B", "family": "dipole layers between amorphous silica and largely crystalline hafnia", "design": {"dopant": "B", "codopant": "Ba", "share": 75}, "added_cations_1e14_per_cm2": {"B": 1.81, "Ba": 5.44}, "method": "Learned potentials made this structure. NEP89 quenched the two films, and PET-MAD relaxed them, and then, with every mass set to 25 u, melted the middle of the stack at 5000 K, held it at 3200 K for 4.5 ps, cooled it to 1400 K in 9 ps and then to 100 K, and relaxed it. r²SCAN at 500 eV (PAW, Γ point, dipole correction) then relaxed it for up to 12 steps, towards 0.12 eV/Å. Atoms tagged 0 stayed where the potentials put them, and those tagged 2 moved as one body. The undoped stacks' and crystalline oxides' values were calculated beforehand in the DFT code, with the same PAW files. A threshold shift is the vacuum step of a blank, which is the same stack with a layer of HfO₂, less this stack's.", "check_against_measurements": "This method missed its check: for six elements, differences between mean shifts were 0.32 V off, where 0.25 was allowed and predicting no change gives 0.44. That supports a large change's direction, and not its size. The other quantities are unchecked. No measured shift was compared for B. No measured shift was compared for Ba.", "limits": "There is no silicon channel, gate metal or fixed charge, and the layer was put at the interface by hand. The potentials have no explicit long-range electrostatics. PET-MAD's energies favour large dipoles more than r²SCAN's do, so it probably exaggerates differences between layers. The slab's free faces can set its gap. The melt's height is fixed by an assumed volume for each oxide, which the added thickness mostly repeats.", "note": "This is one small glass. Its step scatters from glass to glass by 0.6 to 1.2 V, depending on the layer, so only the mean of many is a prediction. A state's shares are as the DFT code divides it among the atoms, and another division would give other shares.", "zero_of_the_shifts": "The blank only adds HfO₂ to HfO₂, which should shift nothing, yet its vacuum step lies 0.26 ± 0.05 V from that of the stack with no layer, for an unknown cause. So the zero of these shifts is unsure by about that much, and those from the blank were mostly more negative than the measured ones.", "threshold_shift_of_all_cells_V": {"mean": -1.201, "standard_error": 0.093, "cells": 127, "mean_from_the_stack_with_no_layer": -0.94}, "r2SCAN": {"vacuum_step_hafnia_less_silica_eV": -1.047, "slab_gap_eV": 4.181, "highest_filled_state_shares": {"O": 0.93, "Si": 0.0, "Hf": 0.06, "Ba": 0.01, "B": 0.0}, "lowest_empty_state_shares": {"O": 0.4, "Si": 0.0, "Hf": 0.59, "Ba": 0.01, "B": 0.0}, "threshold_shift_V": 0.131, "largest_force_left_eV_per_angstrom": 0.111, "dopants": {"B": {"effective_coordination_number": 2.92, "oxygen_bond_angstrom": 1.369, "share_of_its_oxygens_on_Si": 0.17, "share_of_its_oxygens_on_Hf": 0.83}, "Ba": {"effective_coordination_number": 4.91, "oxygen_bond_angstrom": 2.684, "share_of_its_oxygens_on_Si": 0.48, "share_of_its_oxygens_on_Hf": 0.57}}, "Si_O_Si_bridges": 43, "oxygens_on_one_Si": 10, "O_O_bonds": 0}, "structure_from_the_learned_potentials": {"cell_angstrom": [10.5, 10.5, 30.0], "elements": "O O O O O O O O O O Si O O Si O Si O Si Si Si O O Si O Si Si O O O O O O O O O Si Si Si Si O O O O Si Si Si Si O O O O O O Si O Si Si Si O Si Si O O O Si O O O O O O O O O Hf O O Hf O O O O Hf Hf O Hf Hf O O O O O O O Hf Hf Hf O O O Hf O O O O Hf O O O O O Hf Hf O O O O Hf O O O Hf Hf O O Hf Hf O O O Hf O Hf O O Hf Hf O Hf O Hf O O O Ba Ba O B O O B O Ba O Ba Ba O Ba O O O", "tags": "11111101011001100110110011000111111010000000110010101101010001010100000021221212222211112112111112211221111222121222221121212211222221111121221111111111111111111", "positions_angstrom": [[10.226, 4.279, 13.609], [4.949, 8.777, 14.461], [8.958, 10.063, 10.751], [0.968, 0.518, 10.515], [9.944, 5.326, 11.265], [9.782, 4.038, 16.278], [4.453, 9.65, 6.986], [6.813, 4.185, 15.93], [8.537, 1.467, 6.538], [8.242, 7.201, 10.416], [3.437, 5.67, 12.363], [7.376, 3.233, 5.225], [0.946, 4.693, 7.226], [5.503, 10.138, 15.21], [6.197, 0.098, 10.83], [6.876, 3.673, 9.148], [5.668, 2.308, 6.75], [7.613, 10.203, 11.62], [1.574, 2.092, 10.585], [7.638, 4.477, 6.266], [7.606, 4.6, 10.222], [6.918, 2.148, 9.698], [7.037, 1.801, 6.01], [3.736, 7.984, 9.045], [10.071, 3.293, 14.862], [10.224, 10.26, 9.775], [4.227, 7.091, 6.638], [0.634, 2.072, 6.818], [2.06, 8.692, 7.12], [7.414, 8.802, 12.379], [1.877, 5.155, 12.238], [3.971, 5.921, 10.787], [7.773, 0.9, 12.714], [0.524, 2.916, 11.555], [7.004, 6.136, 12.432], [10.15, 5.696, 7.25], [7.079, 7.416, 11.549], [1.544, 3.213, 7.556], [5.978, 0.838, 9.397], [6.539, 0.26, 5.633], [0.088, 8.867, 8.952], [5.784, 6.479, 8.615], [7.687, 3.846, 7.764], [4.573, 2.698, 7.876], [3.582, 7.75, 14.664], [4.762, 6.986, 9.83], [0.469, 8.68, 7.37], [9.09, 5.178, 6.125], [5.704, 7.849, 10.792], [5.279, 3.87, 8.79], [7.138, 10.476, 15.056], [10.352, 9.984, 6.594], [2.97, 1.984, 11.327], [8.395, 0.682, 14.228], [9.738, 0.863, 8.725], [0.442, 4.428, 12.143], [5.798, 6.813, 7.008], [8.826, 5.719, 10.188], [4.536, 1.378, 8.831], [9.944, 0.983, 7.124], [3.575, 8.362, 7.456], [3.443, 7.109, 13.145], [6.461, 5.6, 6.179], [1.004, 2.587, 15.247], [6.073, 9.755, 6.849], [4.672, 0.934, 14.764], [9.519, 5.755, 8.743], [6.605, 8.215, 6.697], [3.15, 3.108, 7.215], [6.627, 10.364, 8.265], [1.504, 2.949, 9.143], [10.481, 7.232, 6.853], [4.673, 1.368, 22.958], [9.915, 5.362, 21.108], [1.171, 8.089, 24.348], [1.168, 9.343, 22.764], [8.155, 10.305, 19.126], [6.419, 5.504, 23.247], [7.744, 2.31, 20.166], [1.173, 6.618, 22.96], [6.419, 4.13, 24.718], [8.167, 9.345, 22.765], [9.92, 5.506, 23.248], [4.672, 2.837, 24.349], [5.042, 8.077, 18.581], [1.152, 4.32, 20.587], [6.372, 1.05, 19.277], [1.13, 4.23, 18.581], [8.17, 6.62, 22.957], [8.253, 7.559, 19.087], [7.812, 4.785, 18.759], [1.173, 4.092, 22.768], [2.716, 2.986, 20.688], [5.011, 2.489, 19.818], [1.188, 9.031, 20.702], [0.896, 2.596, 17.319], [3.189, 1.451, 19.564], [2.922, 1.69, 24.775], [2.92, 4.131, 24.726], [1.082, 0.958, 19.102], [9.506, 1.328, 19.782], [9.916, 1.691, 24.775], [2.922, 6.941, 24.775], [6.462, 5.114, 21.029], [9.509, 2.057, 17.896], [6.522, 6.565, 19.106], [6.683, 1.953, 17.53], [6.42, 9.381, 24.723], [8.171, 1.373, 22.949], [4.67, 6.62, 22.956], [2.873, 0.043, 21.097], [9.918, 0.255, 23.248], [4.497, 4.291, 20.586], [6.419, 6.939, 24.774], [9.92, 6.941, 24.774], [4.676, 9.344, 22.763], [4.667, 4.093, 22.766], [2.92, 0.255, 23.248], [6.336, 7.82, 20.75], [2.853, 2.205, 17.716], [1.169, 1.368, 22.964], [4.654, 9.066, 20.604], [4.672, 8.089, 24.347], [9.957, 10.446, 21.127], [2.921, 9.382, 24.716], [8.17, 2.839, 24.344], [7.981, 3.462, 17.236], [6.378, 10.427, 21.096], [8.17, 4.097, 22.762], [6.425, 1.688, 24.772], [8.169, 8.09, 24.349], [9.919, 4.133, 24.719], [6.423, 0.252, 23.247], [2.849, 5.423, 21.092], [4.6, 0.024, 19.162], [8.334, 4.192, 20.675], [8.272, 8.818, 20.637], [2.907, 8.053, 20.381], [1.17, 2.841, 24.352], [4.795, 5.322, 18.92], [2.921, 5.503, 23.252], [9.915, 9.382, 24.72], [10.095, 7.972, 20.871], [6.66, 7.553, 17.047], [1.663, 0.191, 14.078], [2.696, 6.816, 17.945], [5.462, 9.659, 16.802], [5.697, 8.448, 17.407], [9.629, 10.217, 14.419], [0.862, 0.377, 16.842], [1.027, 10.427, 18.077], [8.813, 2.215, 14.709], [4.533, 3.228, 16.094], [4.308, 4.604, 13.187], [9.003, 9.111, 16.857], [6.404, 6.27, 14.7], [2.324, 8.592, 15.142], [5.161, 2.467, 12.307], [3.975, 6.598, 15.736], [0.973, 9.157, 18.558], [10.122, 2.932, 20.72]]}, "structure_after_r2SCAN": {"cell_angstrom": [10.5, 10.5, 30.0], "elements": "O O O O O O O O O O Si O O Si O Si O Si Si Si O O Si O Si Si O O O O O O O O O Si Si Si Si O O O O Si Si Si Si O O O O O O Si O Si Si Si O Si Si O O O Si O O O O O O O O O Hf O O Hf O O O O Hf Hf O Hf Hf O O O O O O O Hf Hf Hf O O O Hf O O O O Hf O O O O O Hf Hf O O O O Hf O O O Hf Hf O O Hf Hf O O O Hf O Hf O O Hf Hf O Hf O Hf O O O Ba Ba O B O O B O Ba O Ba Ba O Ba O O O", "tags": "11111101011001100110110011000111111010000000110010101101010001010100000021221212222211112112111112211221111222121222221121212211222221111121221111111111111111111", "positions_angstrom": [[10.083, 4.445, 13.52], [4.756, 9.091, 14.408], [8.959, 10.079, 10.772], [0.946, 0.557, 10.534], [9.969, 5.394, 11.198], [9.443, 4.443, 16.157], [4.453, 9.65, 6.986], [6.568, 4.69, 15.952], [8.537, 1.467, 6.538], [8.218, 7.217, 10.419], [3.39, 5.786, 12.396], [7.376, 3.233, 5.225], [0.946, 4.693, 7.226], [5.245, 10.487, 15.156], [6.194, 0.104, 10.828], [6.876, 3.673, 9.148], [5.668, 2.308, 6.75], [7.604, 10.236, 11.63], [1.563, 2.127, 10.595], [7.638, 4.477, 6.266], [7.594, 4.618, 10.218], [6.926, 2.147, 9.682], [7.037, 1.801, 6.01], [3.736, 7.984, 9.045], [9.833, 3.583, 14.839], [10.226, 10.269, 9.784], [4.227, 7.091, 6.638], [0.634, 2.072, 6.818], [2.06, 8.692, 7.12], [7.405, 8.831, 12.397], [1.84, 5.25, 12.258], [3.966, 5.969, 10.824], [7.74, 0.968, 12.685], [0.538, 2.977, 11.579], [6.956, 6.185, 12.471], [10.15, 5.696, 7.25], [7.065, 7.442, 11.554], [1.544, 3.213, 7.556], [5.978, 0.838, 9.397], [6.539, 0.26, 5.633], [0.088, 8.867, 8.952], [5.784, 6.479, 8.615], [7.687, 3.846, 7.764], [4.573, 2.698, 7.876], [3.46, 7.968, 14.624], [4.765, 7.002, 9.835], [0.469, 8.68, 7.37], [9.09, 5.178, 6.125], [5.706, 7.884, 10.78], [5.279, 3.87, 8.79], [6.886, 10.795, 15.039], [10.352, 9.984, 6.594], [2.972, 2.044, 11.305], [8.228, 0.89, 14.256], [9.738, 0.863, 8.725], [0.419, 4.507, 12.124], [5.798, 6.813, 7.008], [8.807, 5.742, 10.17], [4.536, 1.378, 8.831], [9.944, 0.983, 7.124], [3.575, 8.362, 7.456], [3.378, 7.256, 13.131], [6.461, 5.6, 6.179], [0.789, 2.982, 15.304], [6.073, 9.755, 6.849], [4.426, 1.272, 14.666], [9.519, 5.755, 8.743], [6.605, 8.215, 6.697], [3.15, 3.108, 7.215], [6.627, 10.364, 8.265], [1.504, 2.949, 9.143], [10.481, 7.232, 6.853], [4.393, 1.962, 22.997], [9.641, 5.939, 21.142], [0.89, 8.683, 24.387], [0.888, 9.937, 22.804], [7.884, 10.87, 19.178], [6.139, 6.098, 23.286], [7.492, 2.884, 20.192], [0.893, 7.211, 22.999], [6.139, 4.724, 24.757], [7.887, 9.939, 22.804], [9.64, 6.1, 23.287], [4.392, 3.431, 24.388], [4.745, 8.619, 18.618], [0.878, 4.907, 20.6], [6.102, 1.628, 19.333], [0.856, 4.796, 18.579], [7.89, 7.214, 22.997], [7.971, 8.1, 19.194], [7.546, 5.345, 18.782], [0.893, 4.686, 22.807], [2.432, 3.568, 20.693], [4.745, 3.052, 19.892], [0.882, 9.594, 20.759], [0.676, 3.113, 17.351], [2.936, 2.026, 19.591], [2.642, 2.284, 24.814], [2.64, 4.725, 24.765], [0.84, 1.491, 19.118], [9.246, 1.896, 19.804], [9.635, 2.285, 24.814], [2.642, 7.535, 24.815], [6.189, 5.698, 21.062], [9.276, 2.586, 17.912], [6.234, 7.114, 19.186], [6.426, 2.465, 17.559], [6.14, 9.975, 24.762], [7.891, 1.967, 22.988], [4.39, 7.214, 22.995], [2.609, 0.624, 21.131], [9.638, 0.849, 23.288], [4.212, 4.861, 20.634], [6.139, 7.533, 24.814], [9.64, 7.535, 24.813], [4.396, 9.938, 22.802], [4.387, 4.686, 22.806], [2.64, 0.849, 23.287], [6.02, 8.402, 20.808], [2.632, 2.79, 17.737], [0.889, 1.962, 23.004], [4.342, 9.644, 20.641], [4.392, 8.683, 24.386], [9.699, 11.05, 21.174], [2.64, 9.976, 24.756], [7.89, 3.433, 24.383], [7.704, 3.977, 17.283], [6.108, 11.005, 21.138], [7.89, 4.691, 22.801], [6.145, 2.282, 24.811], [7.889, 8.684, 24.388], [9.639, 4.727, 24.758], [6.142, 0.846, 23.286], [2.567, 5.999, 21.134], [4.339, 0.59, 19.174], [8.069, 4.764, 20.709], [7.95, 9.404, 20.707], [2.611, 8.633, 20.41], [0.89, 3.435, 24.391], [4.51, 5.89, 18.98], [2.641, 6.097, 23.291], [9.635, 9.976, 24.759], [9.783, 8.569, 20.975], [6.396, 8.07, 17.122], [1.487, 0.482, 14.237], [2.488, 7.346, 17.89], [5.088, 10.09, 16.753], [5.397, 8.944, 17.436], [9.426, 10.418, 14.586], [0.704, 0.854, 16.872], [0.768, 10.938, 18.125], [8.638, 2.448, 14.643], [4.264, 3.752, 15.906], [4.228, 4.729, 13.262], [8.746, 9.51, 17.026], [6.447, 6.814, 14.73], [2.175, 8.767, 15.12], [5.128, 2.612, 12.272], [3.917, 6.862, 15.716], [0.624, 9.678, 18.617], [9.858, 3.518, 20.714]]}, "run_times": ["melt and quench of 2 cells with the learned potential PET-MAD, 64 runs (161 atoms): 2,412 to 5,776 s each on 4 vCPUs (AMD EPYC, Intel Xeon).", "r²SCAN relaxation, 127 runs (161 atoms): 145 to 1,361 s each on 16 vCPUs (AMD EPYC, Intel Xeon).", "HSE06 single point, 4 runs (161 atoms): 415 to 1,049 s each on 16 vCPUs (AMD EPYC, Intel Xeon)."]}